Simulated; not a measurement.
{"formula": "Ca2PaP3", "space_group": "C2/m", "property": "relaxed structure and formation energy", "method": {"name": "r²SCAN", "program": "dft", "known_error": "On compounds of Pa to Cm in our tests, with or without rVV10, it missed over 50 measured formation enthalpies by 0.07 to 0.08 eV per atom and 147 volumes by 2.2% on average. Its competing phases and elements may have used any of our builds. Put on one zero, their energies agreed within 0.13 meV per atom in nine of ten, but about one magnetic run in fifty ended in another state."}, "notes": ["A learned potential took the relaxation's first steps, and DFT finished it. No distortion of lower symmetry was looked for, except any that an order of spins or orbitals brings, so the crystal may be unstable against one.", "The values with spin–orbit coupling rest on a further run, with no atom moved. All the others leave it out. With Pa to Cm we haven't tested the coupling's effect on the formation energy against measurement, and it can differ much between functionals and between programs.", "The hull is built from a list of measured and predicted phases of these elements, in the same method. Most of those were relaxed by a learned potential and then loosely by DFT, which in a few left the potential's cell as it was.", "In our tests the cohesive energies of Th to Cm missed by up to 1 eV per atom.", "A label such as Ca1 counts that element's sites, in the structure's order.", "Our list of phases has no other structure of this formula, so none was compared.", "Few compounds of Pa have been made, so a missing competing phase is likelier than usual.", "Protactinium has no stable isotope, so this crystal is radioactive.", "The gap in r²SCAN is typically 20 to 30% too narrow, by our tests."], "values": {"formation_energy_eV_per_atom": -1.483, "energy_above_hull_meV_per_atom": 0, "cohesive_energy_eV_per_atom": 4.93, "band_gap_eV": 1.22, "gap_is_direct": false, "least_direct_gap_eV": 1.32, "density_g_per_cm3": 4.62, "volume_Å3_per_atom": 24.22, "magnetic_order": "none", "formation_energy_with_spin_orbit_eV_per_atom": -1.495, "band_gap_with_spin_orbit_eV": 1.18, "least_direct_gap_with_spin_orbit_eV": 1.28, "dimensions_of_bonding": 3, "is_polar": false, "nearest_neighbours_Å": {"Pa–P": 2.76, "Ca–P": 2.87}, "neighbours": {"Ca1": "6 P (2 at 2.87 and 4 at 3.02 Å) [CaP₆ octahedron, angles 85 to 95°]", "Ca2": "6 P at 2.93 Å [CaP₆ octahedron, angles 85 to 95°]", "Ca3": "6 P (2 at 2.90, 2 at 2.98 and 2 at 3.03 Å) [CaP₆ octahedron, angles 85 to 96°]", "Pa": "6 P (2 at 2.76, 2 at 2.77 and 2 at 2.78 Å) [PaP₆ octahedron, angles 84 to 93°]", "P1": "2 Pa at 2.78 Å and 4 Ca (1 at 2.87, 1 at 2.93 and 2 at 2.98 Å)", "P2": "2 Pa at 2.76 and 2.77 Å and 4 Ca at 2.90 to 3.03 Å"}, "lowest_mixture_of_other_formulas": [{"formula": "CaP", "space_group": "P-62m", "share_of_atoms": 0.667, "formation_energy_eV_per_atom": -1.283, "structure_is_from": "the Materials Project"}, {"formula": "PaP", "space_group": "Fm-3m", "share_of_atoms": 0.333, "formation_energy_eV_per_atom": -1.461, "structure_is_by_analogy": true}], "energy_above_that_mixture_meV_per_atom": -141}, "structure": {"cell": {"a": 7.106, "b": 12.304, "c": 7.058, "beta": 109.64}, "sites": [["Ca", "2a", 0, 0, 0], ["Ca", "2d", 0, 0.5, 0.5], ["Ca", "4g", 0, 0.3373, 0], ["Pa", "4h", 0, 0.1675, 0.5], ["P", "4i", 0.2265, 0, 0.7319], ["P", "8j", 0.2473, 0.1757, 0.27]], "relaxed_in": "r²SCAN", "before_relaxation": {"source": "a calculated one from the Alexandria database", "space_group": "C2/m", "cell": {"a": 7.114, "b": 12.318, "c": 7.05, "beta": 109.69}, "sites": [["Ca", "2a", 0, 0, 0], ["Ca", "2d", 0, 0.5, 0.5], ["Ca", "4g", 0, 0.3373, 0], ["Pa", "4h", 0, 0.1674, 0.5], ["P", "4i", 0.2263, 0, 0.7316], ["P", "8j", 0.2474, 0.1757, 0.2703]]}}, "notes_on_the_results": {"notes": ["Through their 6 P, Ca1 and Ca3 each share edges with 8 Ca and 4 Pa, and corners with 2 Ca (Ca–P–Ca 173°) and 4 Pa. Through its 6 P, Ca2 shares edges with 6 Ca and 6 Pa, and corners with 6 Ca (Ca–P–Ca 173°). Through its 6 P, Pa shares edges with 9 Ca and 3 Pa, and corners with 6 Ca.", "The formation energy is relative to fcc Ca, tetragonal Pa and black P (measured enthalpies usually start from red P or else from white P, which lies higher).", "The relaxed crystal is itself among the listed phases, one from Alexandria.", "No moments survive from a start with parallel spins.", "The band gap is indirect, from Γ to the zone-boundary point k = (0, 1, 0). The least direct gap lies at the zone-boundary point k = (0.5, 0.5, −0.5). Here k is in the reciprocal axes of the conventional cell."]}, "run_times": {"relaxation_and_ground_state": ["The learned potential PET-MAD, first guess at the structure, which DFT may not use (12 atoms): 12 s on 4 vCPUs (AMD EPYC).", "r²SCAN single point (12 atoms, 32 k-points, spin-polarised): 4 s on 16 vCPUs (AMD EPYC).", "r²SCAN single point, 2 runs (12 atoms): 14 s (3×3×3 k-mesh) and 39 s (135 k-points) on 4 vCPUs (Intel Xeon).", "r²SCAN relaxation (12 atoms, 32 k-points, 5 steps): 4 s on one H100 GPU.", "r²SCAN single point with band energies, 2 runs (12 atoms, 36 k-points): 14 s (bands at 18 k-points) and 24 s (bands at 65 k-points) on 4 vCPUs.", "r²SCAN+SOC single point with band energies (12 atoms, 3×3×3 k-mesh, bands at 9 k-points): 3 s on one H100 GPU.", "Together these used 7.9 vCPU-minutes and 7 s of an H100."]}}